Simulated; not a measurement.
{"formula": "Bi2OS2", "space_group": "P4/nmm", "property": "point defect", "of": {"defect": "S on Bi's site", "site": ["Bi", "2c", 0.25, 0.25, 0.6331]}, "method": {"name": "r²SCAN+rVV10 supercell at one k-point, searched from several starting structures in PBEsol, relaxed in VASP, given its energies by single points in our DFT code, corrected for its size, and set against HSE06's band edges", "program": "VASP 6.6.1 for the supercells' structures, with our DFT code for their energies, our DFT code for the band edges and the permittivity, and pydefect 0.10.1 for the correction", "known_error": "This sort of defect wasn't checked systematically, but donors' levels deeper than 0.1 eV were 0.4 eV from measured ones on average, and anion vacancies' 0.6 eV; formation energies were 0.5 eV off for Schottky and Frenkel pairs, nearly all in halides, and a like calculation of neutral oxygen vacancies was 0.8 eV off. All those tests but the oxygen vacancies' had VASP's energies for the supercells, and not our DFT code's. The cells weren't relaxed again in our DFT code, which would usually change the energies only slightly. A capture's relaxation and emission peak are more sensitive to that."}, "notes": ["O₂ is taken as no richer than at 1000 K and 1 bar, and all else is at 0 K.", "The remaining notes are on the crystal's structure and ground state.", "The ground state's two gaps alone don't show whether spin–orbit coupling has inverted the bands.", "Without spin–orbit coupling, the gap in r²SCAN+rVV10 of a compound of Pb, Bi or Po can be far wider than the real one, as it is in PbTe and Bi₂Te₃.", "With spin–orbit coupling a gap in r²SCAN+rVV10 is usually too narrow, unless the bands are inverted, so it needn't be nearer the real one than the gap without."], "caution": "Some of these results are doubtful; see the notes after them.", "structure": {"origin_choice": 2, "cell": {"a": 3.948, "c": 13.913}, "sites": [["Bi", "2c", 0.25, 0.25, 0.0898], ["Bi", "2c", 0.25, 0.25, 0.6331], ["O", "2a", 0.75, 0.25, 0], ["S", "2c", 0.25, 0.25, 0.3924], ["S", "2c", 0.25, 0.25, 0.8129]], "relaxed_in": "r²SCAN+rVV10", "starting_structure": "a calculated one from the Materials Project"}, "values": {"host_band_gap_eV": 1.28, "stable_charges": [1, 0, -1], "transition_levels": [{"charges": "+1/0", "above_valence_band_eV": 0.47, "below_conduction_band_eV": 0.82}, {"charges": "0/-1", "above_valence_band_eV": 0.77, "below_conduction_band_eV": 0.51}], "formation_energy_with_fermi_level_at_valence_band_top_eV": {"+1": 1.36, "0": 1.83, "-1": 2.6}, "formation_energy_with_fermi_level_in_mid_gap_eV": 1.83, "growth_for_these_energies": {"favours_the_defect": "most", "chemical_potentials_from_elements_at_0_K_eV": {"S": -0.41, "Bi": -0.52}, "in_equilibrium_with": ["solid Bi₂S₃ from the Materials Project", "solid Bi₂O₂(SO₄) from OQMD"]}, "opposite_growth": {"chemical_potentials_from_elements_at_0_K_eV": {"S": -0.77, "Bi": 0.0}, "in_equilibrium_with": ["elemental Bi", "solid Bi₂O₂S from the Materials Project"], "adds_to_formation_energy_eV": 0.88}, "unpaired_electrons": {"+1": 0, "0": 1, "-1": 0}, "capture_of_a_carrier": {"charge_before": -1, "captures": "hole", "zero_phonon_line_eV": 0.77, "relaxation_energy_eV": null, "mean_phonon_energy_meV": null, "huang_rhys_factor": null, "classical_barrier_to_nonradiative_capture_eV": null, "emission_peak_if_radiative_eV": null, "emission_width_at_300_K_eV": null}}, "ground_state": {"method": "r²SCAN+rVV10", "program": "our DFT code", "energy_above_hull_meV_per_atom": 0, "magnetic_order": "none"}, "notes_on_the_results": {"notes": ["Charges from +1 to −1 were calculated, in a supercell of 80 atoms whose images lie 11.2 Å apart. There, at one mean-value k-point, away from Γ, VASP relaxed ten defect structures with PBEsol, and then, with r²SCAN+rVV10, the best at each charge that the defect held. A relaxation stops, often at its first step in the second functional, once it is predicted to gain under 4 meV more in the first or 8 meV in the second, and that gain is counted. One that runs out of steps may have up to 50 meV left. The size correction (after Kumagai and Oba) uses a static permittivity of 27 to over 200 by axis. Of two sites it is on the one that is lowest at a charge of +1, by 0.38 eV in PBEsol. Its other charges were started only there, and on another site its levels may differ.", "Aligned by the mean electrostatic potential, HSE06's valence-band top lies 0.19 eV below r²SCAN+rVV10's, and its conduction-band bottom 0.02 eV above r²SCAN+rVV10's, whose gap is 1.08 eV with the supercell's settings. These values leave out spin–orbit coupling, which narrows the ground state's gap by 0.59 eV. Unless it is said below, a deep level stays put while those edges move, so its depth changes by that edge's shift.", "The formation energies and levels are from single points in our DFT code with r²SCAN+rVV10, at the same k-point, on the structures that VASP relaxed: the perfect cell's and the defect's at charges of +1, 0 and −1. The elements' energies are our DFT code's too, as the chemical potentials are. The structures, the spins, the orbitals that decide which states count and the relaxation that follows a capture are VASP's. So are r²SCAN's own gap and band edges above.", "At a charge of +1, it has 3 S at 1.97 to 2.15 Å, where Bi had 5 S at 2.50 to 2.81 Å, and lies 0.5 Å off the site. At a charge of 0, with one unpaired electron and 53% of the atoms' spin on two S, it has 3 S at 1.98 to 2.96 Å, where Bi had 5 S at 2.50 to 2.81 Å, and lies 0.5 Å off the site. At a charge of −1, it has 2 S at 2.02 to 2.09 Å, where Bi had 5 S at 2.50 to 2.81 Å, and lies 0.8 Å off the site.", "At a charge of −1 the defect can capture a hole from the valence-band top, which frees 0.77 eV. The energy that the atoms then give to phonons is uncertain, since before they move the captured carrier may lie partly in a band, so it isn't given, and nor is what follows from it. Any error in HSE06's gap passes into these energies.", "Places off the site weren't searched at a charge of +1, and so small an ion may lie lower at one. Only the nearest neighbours are listed, so longer bonds may be left out."]}, "run_times": {"this_property": ["Our DFT code, r²SCAN single point, 2 runs (10 atoms): 5 s (50 k-points) and 6 s (196 k-points) on 4 vCPUs.", "Our DFT code, r²SCAN single point with band energies, 7 runs (10 atoms): from 5 s (50 k-points, bands at 7 k-points) to 9 s (50 k-points, bands at 10 k-points) on 4 vCPUs, summing to 52 s.", "Our DFT code, HSE06 single point with band energies (10 atoms, 98 k-points, bands at 2 k-points): 31 s on 16 vCPUs (AMD EPYC).", "Our DFT code, r²SCAN DFPT Γ-point phonons, permittivity and Born charges with their ground state (10 atoms, 128 k-points, 672-point k-mesh for the field's response in a reduced basis): 4.5 min on 16 vCPUs (AMD EPYC).", "Our DFT code, r²SCAN DFPT Γ-point phonons with their ground state (10 atoms, 400 k-points): 4.0 min on 16 vCPUs (AMD EPYC).", "pydefect, finite-size charge corrections, 10 runs: 2 to 5 s each on 4 vCPUs, summing to 34 s.", "Our DFT code, r²SCAN+rVV10 single point, 3 runs (80 atoms, 1 k-point): from 5.6 min to 8.8 min (charged cell) on 4 vCPUs (Intel Xeon), summing to 22 min.", "Our DFT code, r²SCAN+rVV10 single point (80 atoms, 1 k-point, spin-polarised): 3.3 min on 16 vCPUs (Intel Xeon).", "Our DFT code, r²SCAN+rVV10 single point with band energies (10 atoms, 128 k-points, bands at 4 k-points): 25 s on 4 vCPUs (Intel Xeon).", "Its runs, timed or not, include those on the perfect crystal, and any on an element, but not those behind its hull of competing phases."]}}